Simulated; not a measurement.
{"formula": "Ta5Mo4Mn", "space_group": "P4/mmm", "property": "electron–phonon coupling and superconductivity", "method": {"name": "Harmonic phonons and their coupling to the electrons by linear response in PBEsol, with spin–orbit coupling, and then the isotropic Eliashberg equations, with an assumed μ* of 0.13, the conventional value (arXiv:cond-mat/9604124), which we take at the phonons' root mean square energy", "program": "dft", "known_error": "In our tests on 11 heavy superconductors it gave 0.4 to 3.4 times the measured transition temperatures, and typically 0.8 times."}, "notes": ["The mesh of phonons stands for a supercell 13 Å wide. The electrons' smearing of 0.4 eV, with which the phonons were calculated, can hide a weak charge-density wave. For the sums over the Fermi surface, the phonons and their coupling were interpolated onto a much denser mesh.", "With an eighth of the points on the mesh for the Fermi surface, λ comes out within 1%. The full mesh's density of states is within 3% of the converged one. The phonons' own mesh wasn't refined. At q = (0, 0, 0.5), q = (0.5, 0, 0.5) and q = (0.5, 0.5, 0.5) in the reciprocal axes of the cell that is given, where a distortion would double the primitive cell, the phonons are merely interpolated, so an instability there could be missed.", "A transition temperature of zero means that none was found down to 0.1 K.", "It's in PBEsol since we don't run r²SCAN's linear response with spin–orbit coupling."], "caution": "Some of these results are doubtful; see the notes after them.", "structure": {"cell": {"a": 3.184, "c": 15.96}, "sites": [["Ta", "1a", 0, 0, 0], ["Ta", "2g", 0, 0, 0.2037], ["Ta", "2g", 0, 0, 0.4061], ["Mo", "2h", 0.5, 0.5, 0.1016], ["Mo", "2h", 0.5, 0.5, 0.3047], ["Mn", "1d", 0.5, 0.5, 0.5]], "relaxed_in": "r²SCAN", "starting_structure": "a calculated one from the Alexandria database"}, "values": {"electron_phonon_coupling_lambda": 0.22, "lambda_by_the_element_that_moves": {"Ta": 0.11, "Mo": 0.09, "Mn": 0.02}, "three_lowest_branches_share_of_lambda_percent": 13, "most_strongly_coupled_share_of_the_zone_that_gives_half_of_lambda_percent": 44, "superconducting_temperature_K": 0.0, "superconducting_temperature_at_other_mu_star_K": {"0.10": 0, "0.16": 0}, "superconducting_temperature_anisotropic_K": 0.0, "sommerfeld_coefficient_with_phonon_enhancement_mJ_per_K2_per_mol_of_formula_units": 14, "states_of_both_spins_at_fermi_level_per_eV_per_atom": 0.49, "plasma_energy_eV": 6.6, "root_mean_square_fermi_speed_1e6_m_per_s": 0.74, "coupling_weighted_logarithmic_mean_phonon_energy_meV": 20, "coupling_weighted_root_mean_square_phonon_energy_meV": 22, "lambda_times_mean_square_phonon_energy_meV2": 110, "phonon_energy_below_which_half_of_lambda_lies_meV": 21, "highest_phonon_energy_meV": 34}, "ground_state": {"method": "r²SCAN", "program": "dft", "energy_above_hull_meV_per_atom": 27, "magnetic_order": "none"}, "notes_on_the_results": {"notes": ["The values aren't for the structure given, but for the one to which it relaxes again in PBEsol without spin–orbit coupling, where its volume is 1.9% smaller.", "The density of states is averaged over much less than 0.1 eV, and a mean over that range differs from it."]}, "run_times": {"this_property": ["PBEsol single point, 2 runs (10 atoms): 5 s (50 k-points) and 19 s (576 k-points) on 4 vCPUs (Intel Xeon).", "PBEsol relaxation (10 atoms, 256 k-points, 6 steps): 11 s on 4 vCPUs (Intel Xeon).", "PBEsol+SOC DFPT electron–phonon coupling with its ground state, Boltzmann resistivity and Eliashberg equations (10 atoms, 432 k-points, 16-point q-mesh, 8,192-point fine k- and q-mesh): 79 min on 60 vCPUs (Intel Xeon).", "Together these used 79 vCPU-hours."]}}